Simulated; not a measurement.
{"formula": "V4AuSnC2", "space_group": "P-6m2", "property": "magnetic ground state among collinear orders", "method": {"name": "r²SCAN", "program": "dft", "known_error": "On metals of V to Ni other than oxides and halides in our tests, it told rightly whether a magnet has a net moment or is an antiferromagnet in 82 of 96, made strong magnets' net moments 14% too large on average, and gave moments to 13 of 22 that have no magnetic order. Its competing phases and elements may have used any of our builds. Put on one zero, their energies agreed within 0.13 meV per atom in nine of ten, but about one magnetic run in fifty ended in another state."}, "notes": ["The moments are spins alone, and a site's is that within a sphere whose radius is about 0.4 of its atom's shortest bond.", "A label such as V1 counts that element's sites, in the structure's order.", "The values with spin–orbit coupling rest on a further run, with no atom moved and the spins started along c. All the others leave it out.", "Plain r²SCAN's moments in the antiferromagnetic metals that we tested were about right where the measured ones are large, but 1 to 2 μB too high where those are about 2 μB or less. Plain r²SCAN also gives moments, small or large, to many metals that have no magnetic order."], "caution": "Some of these results are doubtful; see the notes after them.", "structure": {"cell": {"a": 3.016, "c": 13.083}, "sites": [["V", "2g", 0, 0, 0.3269], ["V", "2h", "1/3", "2/3", 0.1678], ["Au", "1a", 0, 0, 0], ["Sn", "1d", "1/3", "2/3", 0.5], ["C", "2i", "2/3", "1/3", 0.2459]], "relaxed_in": "r²SCAN", "starting_structure": "a calculated one from the Open Quantum Materials Database"}, "values": {"magnetic_order": "antiferromagnetic", "kind_of_order_is_decided_in_this_method": false, "net_moment_μB_per_formula_unit": 0.0, "site_moments_μB": {"V1": [0.39, -0.39], "V2": [0.24, -0.24]}, "with_spin_orbit": {"sizes_of_spin_moments_μB": {"V": {"from": 0.22, "to": 0.39}}}, "without_it_on_the_same_k_points": {"sizes_of_spin_moments_μB": {"V": {"from": 0.23, "to": 0.39}}}, "list_of_orders": [{"order": "the ground state's order (spins opposed in 1/3 of the V1–V2 pairs at 2.70 Å and 2/3 of the V1–V1 pairs at 3.02 Å)", "energy_meV_per_magnetic_atom": -1.4}, {"order": "spins opposed in 2/3 of the V1–V1 pairs at 3.02 Å (0.3 μB on only half of the V)", "energy_meV_per_magnetic_atom": -0.8}, {"order": "no moments", "energy_meV_per_magnetic_atom": 0}]}, "ground_state": {"method": "r²SCAN", "program": "dft", "energy_above_hull_meV_per_atom": 65}, "notes_on_the_results": {"notes": ["By their coarse meshes of k-points, the list's energies can be several meV off.", "The magnetic order is undecided, since the lowest states are too close to rank with confidence. The values are for one of them. Spins are opposed in 1/3 of the V1–V2 pairs at 2.71 Å and in 2/3 of the V1–V1 pairs at 3.02 Å. DFT often gives a metal weak moments that the real one lacks, so this one's may not be real.", "This is the lowest state found from 20 collinear starts. The list's distances and energies, per V, are from rougher runs with fewer k-points, on the structure relaxed from parallel spins. With the two compared states relaxed and with the full k-points, this state lies 2.3 meV per V below the state without moments."]}}